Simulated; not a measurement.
{"series": "Exchange of hydroxide, oxide or water for C₂H₂O₄, to give Mo(VI) with 1 × oxalate, at a net charge of q", "what_changes": "the net charge q, by protons", "about": "These values are gathered from the members' own records, and the series may have further members that aren't given here. A pair of members is compared in the methods that have both. The methods disagree on it if two put it in opposite orders, each by more than any stated margin, and it's otherwise too close to tell if one is within that margin. Signs are counted likewise. A percentage is null where the mean size is within the margin. Agreement between methods doesn't show that they're right.", "quantities": [{"quantity": "log₁₀ K of exchange, with 12 outer waters", "methods_and_checks": ["Single points in def2-TZVPD and SMD water, with any CCSD(T) in a local approximation (DLPNO) and near its basis limit, on B3LYP-D4's structures and vibrations of the lowest forms that a learned potential proposed, at 25 °C. Any CCSD(T) has ωB97M-V's outer waters. All methods share their arrangements, which scatter by about 6 kJ/mol a solute, so small differences between members may be chance. We found too few measured constants of this sort to check it. As a rough guide, this is the check of our binding constants. Against 553 binding constants that were measured, or follow from measured constants, ωB97M-V's values with 12 outer waters were 2.5 powers of ten off on average (50% of their mean size), with a mean error of +1.8.", {"for": ["q = 0", "q = −1"], "about": "The local approximation can err more for a metal's oxo ions than for other species. On seven such reactions it was within 0.04 eV of canonical CCSD(T) for four, and off by 1.0, 2.2 and 2.3 powers of ten for the rest, the last being for HMnO₄'s pKa with no outer waters, which it puts at −2.0 against the canonical −4.3 (about 50% off)."}], "members": [{"member": "q = 0", "note": "[MoO₂(OH)₂(H₂O)] + C₂H₂O₄ ⇌ [MoO₂(C₂O₄)(H₂O)₂] + H₂O.", "ωB97M-V": 5.1, "PBE0-D3(BJ)": 4.8, "r²SCAN-D4": 4.7}, {"member": "q = −1", "note": "[MoO₃(OH)]⁻ + C₂H₂O₄ ⇌ [MoO₂(C₂O₄)(OH)(H₂O)]⁻.", "ωB97M-V": 6.3, "PBE0-D3(BJ)": 3.2, "r²SCAN-D4": 4.7, "CCSD(T)": 6.1}, {"member": "q = −2", "note": "[MoO₄]²⁻ + C₂H₂O₄ ⇌ [MoO₃(C₂O₄)(H₂O)]²⁻.", "ωB97M-V": 9.1, "PBE0-D3(BJ)": 5.6, "r²SCAN-D4": 7.2}]}, {"quantity": "log₁₀ K of exchange, with no outer waters", "methods_and_checks": ["Single points in def2-TZVPD and SMD water, with any CCSD(T) in a local approximation (DLPNO) and near its basis limit, on B3LYP-D4's structures and vibrations of the lowest forms that a learned potential proposed, at 25 °C. Each species' form was chosen by ωB97M-V, allowing for outer waters, and so needn't be its lowest without them, or in another method. We found too few measured constants of this sort to check it. As a rough guide, this is the check of our binding constants. Against 553 binding constants that were measured, or follow from measured constants, ωB97M-V's values with no outer waters were 9.3 powers of ten off on average (185% of their mean size), with a mean error of +9.3.", "The local approximation can err more for a metal's oxo ions than for other species. On seven such reactions it was within 0.04 eV of canonical CCSD(T) for four, and off by 1.0, 2.2 and 2.3 powers of ten for the rest, the last being for HMnO₄'s pKa with no outer waters, which it puts at −2.0 against the canonical −4.3 (about 50% off)."], "members": [{"member": "q = 0", "note": "[MoO₂(OH)₂(H₂O)] + C₂H₂O₄ ⇌ [MoO₂(C₂O₄)(H₂O)₂] + H₂O.", "ωB97M-V": 1.4, "PBE0-D3(BJ)": 0.5, "r²SCAN-D4": 1.1, "LC-ωPBE-D3(BJ)": 1.8}, {"member": "q = −1", "note": "[MoO₃(OH)]⁻ + C₂H₂O₄ ⇌ [MoO₂(C₂O₄)(OH)(H₂O)]⁻.", "ωB97M-V": 7.4, "PBE0-D3(BJ)": 5.8, "r²SCAN-D4": 7.7, "LC-ωPBE-D3(BJ)": 7.3, "CCSD(T)": 7.2}, {"member": "q = −2", "note": "[MoO₄]²⁻ + C₂H₂O₄ ⇌ [MoO₃(C₂O₄)]²⁻ + H₂O.", "ωB97M-V": 13.4, "PBE0-D3(BJ)": 13.0, "r²SCAN-D4": 13.4, "LC-ωPBE-D3(BJ)": 13.8}]}, {"quantity": "the product's shortest bond from the centre to that ligand, in Å", "methods_and_checks": ["B3LYP-D4 in C-PCM water, with no outer waters. Each species' form was chosen by ωB97M-V, allowing for outer waters, and so needn't be its lowest without them, or in another method."], "members": [{"member": "q = 0", "note": "In [MoO₂(C₂O₄)(H₂O)₂].", "B3LYP-D4": 1.998}, {"member": "q = −1", "note": "In [MoO₂(C₂O₄)(OH)(H₂O)]⁻.", "B3LYP-D4": 2.073}, {"member": "q = −2", "note": "In [MoO₃(C₂O₄)]²⁻.", "B3LYP-D4": 2.102}]}]}